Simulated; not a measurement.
{"property": "capture of carriers at a defect's level", "host": "α-Al₂O₃", "formula": "Al2O3", "space_group": "R-3c", "defect": "F on a site of O next to La on a site of Al", "symbol": "F_O–La_Al", "level": "(+1/0)", "method": "Every value is calculated by DFT, and not measured, in our plane-wave PAW DFT code. Each is under its method's name: the screened hybrid HSE06; DD-r²SCAN, which is r²SCAN with a share of 1/ε∞ = 0.322 of unscreened exact exchange; the middle-range hybrid HISS; or plain r²SCAN, whose gap is too narrow. The cell has 190 sites, on r²SCAN's lattice, with one mean-value k-point and smooth cutoffs centred on 510 eV (HSE06 and HISS) and 570 eV (DD-r²SCAN and r²SCAN). Each charge's start came from a search of many sites, shapes and spins in r²SCAN and HSE06, on an earlier build. HSE06 relaxed those starts. To find two states that a downhill path joins, one charge's structure is then given the other charge and relaxed. Each method relaxed both states at those spins, and followed each along the line through the minima, with closed shells kept unpolarised. Lower electronic states were searched for at both minima's structures, and not at the other points. The points take a looser SCF tolerance than the default, which moved a test's energy by under 0.2 meV. Where the carrier leaves its orbital on the defect, the difference of the two curves is extended as a straight line. Levels have Kumagai and Oba's correction (Phys. Rev. B 89, 195205), and count from that method's own band edges. The ions beyond the cell are added, as a second vibration that a point charge displaces, to the relaxation energies, Huang–Rhys factors, light, barriers and cross-sections. Cross-sections follow Alkauskas, Yan and Van de Walle (Phys. Rev. B 90, 075202), on each method's anharmonic curves. All take HSE06's electron–phonon coupling with the bands within 26 meV of the edge, uncorrected for the cell's charge, and a point charge's Sommerfeld factor at HSE06's harmonic mean mass. That analysis is by our own code. There is no spin–orbit coupling, dispersion term, vibrational entropy or narrowing of the gap by vibrations.", "lab_check": {"result": "This kind missed most of the marks that were set before it was compared with measurements. Only its levels passed. The figures are HSE06's, mostly for Si, Ge and GaN, and no gate oxide or silicon nitride was checked.", "levels": "Passed in HSE06 and DD-r²SCAN, and missed in the other two. 55 of 57 were found, and missed by 0.13 eV on average (10% of the gap), and by up to 0.67. DD-r²SCAN's missed by 0.13, HISS's by 0.18 and r²SCAN's by 0.28. Differences within a host missed by 0.14 eV, which is 90% of their mean size, though those over 0.2 eV had the right sign in 93% of pairs. The only three in oxides (Ga₂O₃ and ZnO) were all about 0.4 eV too shallow (34 to 71% of their depth). HSE06's gaps of GaN and AlN are 8% too narrow, and the other hybrids' 5 to 16% too wide. Oxides' gaps may be further off.", "relaxation_energies": "Missed. 20 were too large by 0.17 eV on average (53% of the measured mean), as an offset and not a factor, and the other hybrids' were larger still. In GaN about 0.07 eV of that comes from how the measured ones are defined. Changes within a host were good to 28%, and those over 0.1 eV had the right sign in 96% of pairs. Ten phonon energies were 37% too low, largely as they leave out the ions beyond the cell.", "light": "Missed. All 16 energies were too low, by 0.45 eV on average (17%; DD-r²SCAN's missed by 12% and HISS's by 11%) and by up to 1.3 in ZnO, though changes over 0.2 eV within a host all had the right sign. Ten widths in GaN were within 11% on average, but their order was unreliable.", "cross_sections": "Missed badly. 30 of 44 got a value. The 16 that release under three times their relaxation energy were off by a median factor of 10, and by up to 10⁵. The other 14 were off by a median factor of about 6,000, and by up to 10¹⁰ or more, nearly all too low, as were all 7 at attractive centres.", "barriers": "Missed. The cross-sections' own had a value for only 11, which missed by 0.02 eV on average, or as much as their size. Of the 16 classical barriers on the curves, 8 were under 0.1 eV, and the rest were 0.12 to 2.3 eV. So a high barrier or a small cross-section here doesn't show that the real capture is slow."}, "known_error": "A random sample, of 69 levels of 25 defects, was repeated in HSE06 in a cell about twice as large, at one k-point. In gaps over 2 eV the levels moved by 0.3% of the gap on average, the relaxation energies by 1.5% of their mean and the barriers by 5% of theirs. In narrower gaps those were 1.3%, 7% and 27%, the last mostly in a few cases. Cross-sections typically moved under twofold, but at worst by over 10⁵ (in Ge). By the later, fuller set of those repeats, about one in nine distances between the minima, and one in seven Huang–Rhys factors, moved by 10% or more. Searching 26 crossings in all coordinates changed their barriers by about 20% of their mean, and lowered 5 by over 0.1 eV. In a small cell, VASP's HSE06 repeated 172 sums of the two relaxation energies to 0.3% of their mean in the wider gaps, and to 0.5% in the narrower. In one more it ended in another electronic state, and was 55% higher. A barrier that rests on an extended curve is rough. Searching 61 defects again, with three times the random moves, found a lower state at 7 of their 183 stable charges (4%).", "definitions": "Q is the mass-weighted distance along the straight line from the higher charge's minimum (x = 0) to the lower's (x = 1). A charge's relaxation energy is its energy at the other's structure above its own minimum. Its phonon energy is from the cell's curvature along Q about that minimum, and its Huang–Rhys factor counts the phonons in its relaxation. A barrier on the curves is the least classical energy at which the two states meet, with the carrier at its band's edge. Tunnelling or a crossing off the line can make a real activation energy far lower, and a repulsive centre's field adds to it. Marcus's is (released − λ)²/4λ, for the mean relaxation energy λ, where the two are within twofold. A capture is inverted if it releases more than the final charge's relaxation energy. Light's energies are vertical ones, between the level and that band's edge. They're given where they lie in the gap and both charges keep the carrier on the defect, and don't show that it glows. A width is at half height, for a Gaussian. It takes one vibration along the line for all those in the cell, and so is narrower than they would give wherever soft and stiff ones both take part. A cross-section is for direct capture by many phonons alone, into one final structure, and is the coefficient over √(3kT/m), with the density-of-states mass. It leaves out capture through excited or hydrogen-like states, other vibrations, Auger capture and light, so a real one can be far larger. The carrier is taken to be in its band, though many oxides trap holes by themselves. A host's atom between the sites, with an empty site beside it, has sometimes just swung aside by about 1 Å, with its bonds whole. A small v is a vacancy.", "notes_with_values_in_HSE06_unless_they_name_another_method": ["Some of these results are doubtful; see the notes after them."], "band_gap_eV": {"HSE06": 8.11, "DD-r²SCAN": 10.15, "HISS": 9.45, "r²SCAN": 7.15}, "level_above_valence_band_eV": {"HSE06": 7.15, "DD-r²SCAN": 8.29, "HISS": 7.94, "r²SCAN": 6.27}, "distance_between_the_minima_u½Å": {"HSE06": 4.32, "DD-r²SCAN": 4.41, "HISS": 4.4, "r²SCAN": 4.37}, "longest_move_of_an_atom_Å": {"HSE06": 0.76, "DD-r²SCAN": 0.78, "HISS": 0.77, "r²SCAN": 0.76}, "part_of_each_relaxation_energy_from_ions_beyond_the_cell_eV": 0.39, "states": [{"charge": 1, "net_spin_μB": 0, "structure_in_HSE06": "One La lies 0.52 Å from a 6-fold site of Al, with 9 O at 2.12 to 3.06 Å and 1 F at 2.20 Å. One F lies 0.53 Å from a 4-fold site of O, with 3 Al at 1.83 to 2.15 Å, 1 La at 2.20 Å and 2 O at 2.26 to 2.38 Å. Those two atoms are 2.20 Å apart.", "relaxation_energy_eV": {"HSE06": 2.49, "DD-r²SCAN": 2.67, "HISS": 2.64, "r²SCAN": 2.42}, "phonon_energy_meV": {"HSE06": 38, "DD-r²SCAN": 39, "HISS": 38, "r²SCAN": 37}, "Huang_Rhys_factor": {"HSE06": 59.0, "DD-r²SCAN": 62.0, "HISS": 62.0, "r²SCAN": 59.0}}, {"charge": 0, "net_spin_μB": 1, "structure_in_HSE06": "One La lies 0.64 Å from a 6-fold site of Al, with 9 O at 2.15 to 3.05 Å and 1 F at 2.22 Å. One F lies between the sites, with 2 Al at 1.75 to 2.24 Å, 2 O at 2.20 to 2.26 Å and 1 La at 2.22 Å. A 4-fold site of O is empty, 1.55 Å from the La and 1.03 Å from the F. Those two atoms are 2.22 Å apart.", "relaxation_is_a_rough_one_from_an_extended_curve_in": "HSE06, DD-r²SCAN, HISS and r²SCAN", "relaxation_energy_eV": {"HSE06": 2.4, "DD-r²SCAN": 2.55, "HISS": 2.92, "r²SCAN": 2.24}, "phonon_energy_meV": {"HSE06": 36, "DD-r²SCAN": 38, "HISS": 38, "r²SCAN": 36}, "Huang_Rhys_factor": {"HSE06": 59.0, "DD-r²SCAN": 61.0, "HISS": 71.0, "r²SCAN": 55.0}}], "electron_capture": {"reaction": "F_O–La_Al(+1) + e⁻ → F_O–La_Al(0)", "centre": "attractive", "energy_released_eV": {"HSE06": 0.97, "DD-r²SCAN": 1.85, "HISS": 1.5, "r²SCAN": 0.88}, "barrier_rests_on_an_extended_curve_in": "HSE06, DD-r²SCAN, HISS and r²SCAN", "barrier_on_the_curves_eV": {"DD-r²SCAN": 0.08}, "Marcus's_barrier_eV": {"HSE06": 0.22, "DD-r²SCAN": 0.05, "HISS": 0.15, "r²SCAN": 0.23}, "absorbed_light_that_frees_the_carrier_eV": {"HSE06": 3.46, "DD-r²SCAN": 4.52, "HISS": 4.15, "r²SCAN": 3.3}, "doubts_on_the_cross_section": "An attractive centre often captures much faster through its hydrogen-like states. A value over 1.1e-13 cm² passes what s-wave scattering allows at 300 K, so it only shows that the capture is very fast.", "direct_multiphonon_cross_section_at_300_K_cm²": {"HSE06": 1e-16, "DD-r²SCAN": 1.8e-13, "HISS": 1.3e-15, "r²SCAN": 1.1e-16}, "its_range_among_the_hybrids_in_decades": 3.3, "in_HSE06": {"coupling_eV_per_u½Å": 0.11, "coupling_taken_at": "F_O–La_Al(0)", "Sommerfeld_factor_at_300_K": 10.0, "coefficient_at_300_K_cm³_per_s": 1.9e-09, "cross_section_cm²": {"150 K": 1.3e-18, "450 K": 8.4e-16}, "its_activation_energy_near_300_K_eV": 0.15}}, "hole_capture": {"reaction": "F_O–La_Al(0) + h⁺ → F_O–La_Al(+1)", "centre": "neutral", "energy_released_eV": {"HSE06": 7.15, "DD-r²SCAN": 8.29, "HISS": 7.94, "r²SCAN": 6.27}, "barrier_on_the_curves_eV": {"HSE06": "over 2.5", "DD-r²SCAN": "over 2.5", "HISS": "over 2.5", "r²SCAN": "over 2.5"}, "Marcus's_barrier_eV": {"HSE06": 2.26, "DD-r²SCAN": "over 2.5", "HISS": 2.4, "r²SCAN": 1.66}, "emitted_light_eV": {"HSE06": 4.66, "DD-r²SCAN": 5.63, "HISS": 5.3, "r²SCAN": 3.85}, "its_width_at_0_K_eV": {"HSE06": 0.7, "DD-r²SCAN": 0.71, "HISS": 0.71, "r²SCAN": 0.68}, "direct_multiphonon_cross_section_at_300_K_cm²": {"HSE06": "under 1e-24", "DD-r²SCAN": "under 1e-24", "HISS": "under 1e-24", "r²SCAN": "under 1e-24"}, "in_HSE06": {"coupling_eV_per_u½Å": 0.028, "coupling_taken_at": "F_O–La_Al(0)", "Sommerfeld_factor_at_300_K": 1.0}}, "agreement_between_methods": {"the_level_lies": {"in the gap's upper half": "HSE06, DD-r²SCAN, HISS and r²SCAN"}, "the_lower_barrier_on_the_curves_is": {"the electron's": "HSE06, DD-r²SCAN, HISS and r²SCAN"}, "the_electron's_capture_is": {"not inverted": "HSE06, DD-r²SCAN, HISS and r²SCAN"}, "the_hole's_capture_is": {"inverted": "HSE06, DD-r²SCAN, HISS and r²SCAN"}, "range_of_λ_among_the_hybrids_as_percent_of_its_mean": 13}, "atoms_in_HSE06": {"orbital_that_takes_the_carrier": "By Löwdin's projections at x = 0.43 and one k-point, which can make like atoms differ, it has 30% on La1 (mostly d), 19% on Al2 (mostly p) and 6% on O7 (mostly s), and 7% on the half of the atoms that is furthest from the defect.", "bonds_and_near_distances_that_change_most_Å_from_+1_to_0": ["Al2–F1 2.011 → 2.718", "La1–Al2 3.36 → 3.09", "Al5–O9 2.198 → 1.993", "O5–La1 2.438 → 2.578", "O10–La1 3.086 → 3.216", "O6–Al4 1.967 → 1.862", "O8–La1 2.870 → 2.766"], "columns": "atom | place at x = 0, in Å from the defect's middle | move to x = 1, in Å | moments at x = 0 and 1, in μB | Bader charges likewise", "nearest_atoms": ["La1 | 0.53 -0.95 0.17 | -0.10 0.09 -0.10 | 0.00 0.25 | 2.13 1.95", "F1 | -0.53 0.95 -0.17 | 0.43 0.34 0.53 | 0.00 0.08 | -0.92 -0.93", "Al1 | 0.64 2.01 -1.09 | -0.02 0.02 0.04 | 0.00 0.03 | 2.59 2.59", "Al2 | -1.96 0.53 -1.52 | 0.07 -0.09 0.02 | 0.00 0.26 | 2.59 2.16", "O1 | -0.44 -2.80 -0.16 | -0.01 0.00 -0.01 | 0.00 0.00 | -1.62 -1.64", "O2 | 2.63 -0.84 -0.16 | -0.04 0.02 -0.01 | 0.00 0.01 | -1.62 -1.64", "Al3 | -2.00 0.47 1.33 | 0.02 0.02 -0.04 | 0.00 0.06 | 2.58 2.57", "O3 | -2.65 1.72 -0.13 | 0.07 -0.01 0.03 | 0.00 0.04 | -1.71 -1.74", "O4 | -0.93 1.85 -2.34 | 0.02 0.00 0.04 | 0.00 0.04 | -1.72 -1.75", "O5 | 1.24 -2.29 2.08 | 0.00 0.01 -0.01 | 0.00 0.01 | -1.67 -1.68", "O6 | -1.14 1.93 2.02 | -0.08 0.04 0.12 | 0.00 0.00 | -1.72 -1.71", "O7 | -2.51 -0.77 -0.12 | -0.10 -0.11 -0.02 | 0.00 0.07 | -1.71 -1.75", "O8 | 1.25 0.53 -2.18 | -0.01 -0.01 -0.01 | 0.00 0.01 | -1.71 -1.71", "O9 | -1.06 -0.99 -2.16 | -0.05 -0.13 -0.13 | 0.00 0.05 | -1.71 -1.73", "O10 | 1.96 -3.67 -0.13 | 0.00 -0.01 -0.01 | 0.00 0.00 | -1.72 -1.72", "Al4 | -1.86 3.18 3.35 | -0.01 0.00 0.03 | 0.00 0.00 | 2.59 2.59", "Al5 | -1.86 -2.35 -3.67 | 0.02 0.00 0.01 | 0.00 0.01 | 2.59 2.59"]}, "curves_in_HSE06": {"columns": "x | Q in u½Å | the cell's energy in eV above its own minimum, of F_O–La_Al(+1) | of F_O–La_Al(0). Brackets mark a point that the curve leaves out, as one charge's electrons are changing their state there or before it, and a dash one that wasn't obtained.", "points": ["-0.71 | -3.06 | 2.665 | (3.678)", "-0.56 | -2.41 | 1.454 | (2.491)", "-0.40 | -1.72 | 0.647 | (1.699)", "-0.22 | -0.97 | 0.182 | (1.238)", "0.00 | 0.00 | 0.000 | (1.035)", "0.14 | 0.62 | 0.058 | (1.034)", "0.29 | 1.23 | 0.217 | (0.998)", "0.43 | 1.85 | 0.458 | 0.783", "0.57 | 2.47 | 0.770 | 0.487", "0.71 | 3.08 | 1.147 | 0.229", "0.86 | 3.70 | 1.587 | 0.059", "1.00 | 4.32 | 2.094 | 0.000", "1.22 | 5.27 | 3.030 | 0.152", "1.44 | 6.21 | 4.149 | 0.610", "1.66 | 7.15 | 5.517 | 1.407", "1.88 | 8.14 | 7.219 | 2.609"]}, "host_crystal": {"primitive_cell_Å": ["-4.7596 0.0000 0.0000", "2.3798 -4.1219 0.0000", "-2.3798 1.3740 4.3321"], "supercell_matrix": [[-2, -3, -1], [0, 2, -1], [3, 0, -1]], "nearest_image_Å": 12.7, "means_over_directions_in_r²SCAN": {"optical_permittivity": 3.1, "static_permittivity": 10.1, "mean_longitudinal_optical_phonon_meV": 108}, "masses_of_one_band_and_valley_in_HSE06": {"electron": {"density_of_states": 0.38, "harmonic_mean": 0.38}, "hole": {"density_of_states": 2.1, "harmonic_mean": 0.9}}}, "notes_on_the_results": {"notes_with_values_in_HSE06_unless_they_name_another_method": ["This F_O–La_Al(+1) lies 0.18 eV above the lowest that was found at that charge, and so is metastable. The level between the two charges' lowest states is at 7.33 eV from the valence band's edge.", "In F_O–La_Al(0), F has left its site.", "F_O–La_Al(0) is never the lowest charge (a negative U), by at least 0.37 eV: +1 and -1 are equal at 6.96 eV from the valence band's edge.", "In HSE06, DD-r²SCAN, HISS and r²SCAN an atom moves by over 0.6 Å, so one straight vibration describes the change only roughly.", "In HISS the curves leave out one or more points at or between the minima, from where the energy or slope breaks from their trend, so barriers beyond that are less sure."]}, "run_times": ["HSE06 relaxation and search for lower electronic states in our DFT code, 4 runs (190 atoms): 18 to 32 s each on one H100.", "HSE06 in our DFT code: both charges' relaxations, the points of both curves, and the searches for lower electronic states (190 atoms): 195 s on one H100.", "HSE06 relaxation of the perfect supercell, and band edges in the primitive cell, in our DFT code (190 atoms): 22 s on one H200.", "HSE06 electron–phonon couplings with the band edges in our DFT code (190 atoms): 84 s on one H100.", "DD-r²SCAN in our DFT code: both charges' relaxations, the points of both curves, and the searches for lower electronic states (190 atoms): 303 s on one H100.", "DD-r²SCAN relaxation of the perfect supercell, and band edges in the primitive cell, in our DFT code (190 atoms): 15 s on one H100.", "HISS in our DFT code: both charges' relaxations, the points of both curves, and the searches for lower electronic states (190 atoms): 4,530 s on 32 vCPUs (Intel Xeon 6975P-C).", "HISS relaxation of the perfect supercell, and band edges in the primitive cell, in our DFT code (190 atoms): 28 s on one H200.", "r²SCAN in our DFT code: both charges' relaxations, the points of both curves, and the searches for lower electronic states (190 atoms): 1,116 s on 32 vCPUs (AMD EPYC 9755).", "r²SCAN relaxation of the perfect supercell, and band edges in the primitive cell, in our DFT code (190 atoms): 20 s on 32 vCPUs (Intel Xeon)."]}